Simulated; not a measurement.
{"formula": "Ca2Fe7O11", "space_group": "C2/m", "property": "magnetic ground state among collinear orders", "method": {"name": "r²SCAN", "program": "dft", "known_error": "On insulators without a U in our tests, it told rightly whether a magnet has a net moment or is an antiferromagnet in 124 of 135, missed measured ordered moments by 0.4 μB on average, and gave an order to 9 of 22 that really have none. Its competing phases and elements may have used any of our builds. Put on one zero, their energies agreed within 0.13 meV per atom in nine of ten, but about one magnetic run in fifty ended in another state."}, "notes": ["The moments are spins alone, and a site's is that within a sphere whose radius is about 0.4 of its atom's shortest bond.", "A label such as Fe1 counts that element's sites, in the structure's order.", "r²SCAN puts the magnetic metals Cr, Fe and Co too low in energy beside many of their compounds, so this crystal's energy above the hull may be too high."], "caution": "Some of these results are doubtful; see the notes after them.", "values": {"magnetic_order": "antiferromagnetic", "kind_of_order_is_decided_in_this_method": true, "net_moment_μB_per_formula_unit": 0.0, "site_moments_μB": {"Fe1": [3.5, -3.5], "Fe2": [3.52, -3.52], "Fe3": [3.63, -3.63], "Fe4": [3.51, -3.51], "O2": [0.12, -0.12], "O3": [0.08, -0.08], "O4": [0.05, -0.05], "O6": [0.04, -0.04]}, "list_of_orders": [{"order": "spins opposed in all of the Fe2–Fe4 pairs at 2.95 Å, all of the Fe1–Fe3 pairs at 2.98 Å, none of the Fe1–Fe1 pairs at 3.03 Å, all of the Fe2–Fe2 pairs at 3.09 Å, all of the Fe3–Fe4 pairs at 3.55 Å, all of the Fe2–Fe4 pairs at 4.23 Å and all of the Fe1–Fe3 pairs at 4.25 Å", "energy_meV_per_magnetic_atom": -86}, {"order": "the ground state's order (spins opposed in none of the Fe2–Fe4 pairs at 2.95 Å, none of the Fe1–Fe3 pairs at 2.98 Å, all of the Fe1–Fe1 pairs at 3.03 Å, half of the Fe2–Fe2 pairs at 3.09 Å, all of the Fe3–Fe4 pairs at 3.55 Å, all of the Fe2–Fe4 pairs at 4.23 Å and all of the Fe1–Fe3 pairs at 4.25 Å)", "energy_meV_per_magnetic_atom": -85}, {"order": "spins opposed in all of the Fe2–Fe4 pairs at 2.95 Å, half of the Fe1–Fe3 pairs at 2.98 Å, none of the Fe1–Fe1 pairs at 3.03 Å, all of the Fe2–Fe2 pairs at 3.09 Å, all of the Fe3–Fe4 pairs at 3.55 Å, all of the Fe2–Fe4 pairs at 4.23 Å and half of the Fe1–Fe3 pairs at 4.25 Å", "energy_meV_per_magnetic_atom": -74}, {"order": "parallel spins", "energy_meV_per_magnetic_atom": 0}]}, "structure": {"cell": {"a": 9.741, "b": 3.08, "c": 14.153, "beta": 99.66}, "sites": [["Ca", "4i", 0.4305, 0, 0.7769], ["Fe", "2a", 0, 0, 0], ["Fe", "4i", 0.1215, 0, 0.4461], ["Fe", "4i", 0.283, 0, 0.0999], ["Fe", "4i", 0.3512, 0, 0.3544], ["O", "2d", 0, 0.5, 0.5], ["O", "4i", 0.0101, 0, 0.6699], ["O", "4i", 0.0689, 0, 0.88], ["O", "4i", 0.2453, 0, 0.5828], ["O", "4i", 0.2483, 0, 0.2276], ["O", "4i", 0.3462, 0, 0.9532]], "relaxed_in": "r²SCAN", "starting_structure": "a calculated one from the Materials Project"}, "ground_state": {"method": "r²SCAN", "program": "dft", "energy_above_hull_meV_per_atom": 30}, "notes_on_the_results": {"notes": ["By their coarse meshes of k-points, the list's energies can be several meV off.", "Spins are parallel out to 3.02 Å, and opposed in all of the Fe1–Fe1 pairs at 3.08 Å and in all of the Fe2–Fe2 pairs at 3.08 Å. The pairs that O bridges at over 140° are Fe–O–Fe at 4.14 to 4.62 Å (165 to 180°), all opposed.", "This is the lowest state found from 60 collinear starts. The list's distances and energies, per Fe, are from rougher runs with fewer k-points, on the structure relaxed from parallel spins. With the two compared states relaxed and with the full k-points, this state lies 115 meV per Fe below parallel spins. The order that is lowest in the list ends 5.3 meV per Fe above this one. The list leaves out further states, from −74 up.", "In its magnetic order, a distortion shifts atoms by up to 0.02 Å, which is averaged out in the structure that is given. Before that averaging, Fe4 has 6 O at 1.90 to 2.31 Å; Fe3 has 6 O at 1.89 to 2.26 Å.", "Without a U, the gap in r²SCAN of a compound with moments on an open d shell can be several times too narrow."]}}